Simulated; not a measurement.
{"formula": "TaMnRuGe", "space_group": "F-43m", "property": "elastic stiffness", "method": {"name": "r²SCAN, from the stresses under strains of about 2% with the atoms relaxed, at 0 K", "program": "dft", "known_error": "In our tests of r²SCAN on semiconductors and insulators without moments, the bulk modulus was typically 6% from the measured one (167 crystals), and the shear modulus 4%, mostly too high (57)."}, "notes": ["The constants are the independent ones, in Voigt's notation.", "The first three moduli are a polycrystal's, as Hill's means of Reuss's and Voigt's bounds, and they give the sound speeds and the Debye temperature. The hydrostatic bulk modulus is a single crystal's, in the limit of zero pressure. The minimum conductivity is Cahill's estimate of what vibrations alone would carry in the same solid fully disordered, at high temperature, and isn't the crystal's.", "An elastically stable crystal can still have unstable vibrations.", "The values leave out spin–orbit coupling.", "The remaining notes are on the crystal's structure and ground state.", "In an intermetallic compound, boride, carbide or silicide of a transition metal, the gap in r²SCAN can be too wide as well as too narrow."], "values": {"bulk_modulus_GPa": 258, "shear_modulus_GPa": 121, "young_modulus_GPa": 313, "poisson_ratio": 0.3, "elastically_stable": true, "elastic_constants_GPa": {"C11": 425, "C12": 174, "C44": 117}, "density_g_per_cm3": 12.4, "hydrostatic_bulk_modulus_GPa": 258, "bulk_modulus_bounds_GPa": [258, 258], "shear_modulus_bounds_GPa": [120, 121], "universal_anisotropy_index": 0.01, "bulk_over_shear_modulus": 2.14, "young_moduli_along_x_y_z_GPa": [324, 324, 324], "linear_compressibilities_along_x_y_z_per_TPa": [1.29, 1.29, 1.29], "longitudinal_sound_speed_km_per_s": 5.82, "transverse_sound_speed_km_per_s": 3.12, "mean_sound_speed_km_per_s": 3.49, "debye_temperature_K": 433, "minimum_lattice_thermal_conductivity_W_per_m_K": 1.2}, "structure": {"cell": {"a": 6.038}, "sites": [["Ta", "4a", 0, 0, 0], ["Mn", "4c", 0.25, 0.25, 0.25], ["Ru", "4d", 0.75, 0.75, 0.75], ["Ge", "4b", 0.5, 0.5, 0.5]], "relaxed_in": "r²SCAN", "starting_structure": "a calculated one from the Open Quantum Materials Database"}, "ground_state": {"method": "r²SCAN", "program": "dft", "energy_above_hull_meV_per_atom": 96, "magnetic_order": "none"}, "run_times": {"this_property": ["r²SCAN relaxation in a fixed cell for the elastic constants, 2 runs (4 atoms, 17×17×17 k-mesh, 5 steps): 75 to 88 s each on 16 vCPUs (AMD EPYC)."]}}